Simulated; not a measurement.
{"pair": "Sc–Ru", "atomic_numbers": [21, 44], "series": ["Short-range repulsion between Sc and another atom", "Short-range repulsion between Ru and another atom"], "about": "The energy of two neutral atoms as they're pushed together, over that of the separate atoms in the same method. It sets how an ion scatters and slows in plasma etching, sputtering and implantation. Each value is that of the lowest electronic state found with the nuclei at rest. A real collision can be too fast to stay in that state, and can eject electrons, and in a solid the neighbours change the last few eV.", "method": "All-electron calculations in PySCF, spin-unrestricted, with scalar relativity (spin-free X2C), Gaussian nuclei, density fitting and no spin–orbit coupling. The basis is Dyall's uncontracted all-electron triple-zeta one, to which we added even-tempered diffuse functions, and d and f functions in its gaps. It has no counterpoise correction. Of the functionals, r²SCAN is the main one, and only ωB97M-V has a term for dispersion.", "search": "At each distance r²SCAN searched the spins and the numbers of filled σ, π, δ and φ orbitals, in the like double-zeta basis, with real orbitals and the symmetry C2v. It moved one electron at a time, tried the neighbouring distances' configurations and orbitals, and tried opposite spins on the two atoms. The other methods ranked up to twelve of its configurations within 2 eV of its lowest, in that basis. Its own lowest few and each of theirs were then run in the triple-zeta basis, where each method gives its lowest. They all start from r²SCAN's orbitals, so they can miss a state that it puts higher or lacks, as where Hartree–Fock would part the two spins further, or slide into another of the same symmetry. No solution's stability was tested, so one may be a saddle point, and too high. For each free atom, up to eight within 2 eV were run in every method. A d-block atom was also run from every high-spin filling of its s and d orbitals, and of their hybrids. Under about 100 eV, Hartree–Fock then made a like search of its own for the pair, and gives the lower of its two results. MP2 and CCSD(T) weren't run on that search's states.", "correlated_methods": "CCSD(T) is unrestricted MP2 in the triple-zeta basis, plus the difference between CCSD(T) and MP2 in the double-zeta one, without its highest empty orbitals. For the pair it's the lowest over the configurations that are lowest in r²SCAN, ωB97M-V or MP2. A run with an amplitude over 0.6 has broken down, and isn't counted, for the pair or for an atom. CCSD(T) also needs the same Hartree–Fock determinant in both bases. So under 100 eV it isn't given where a jump in the difference between their MP2 correlation energies suggests otherwise, as at about 0.2% of points. MP2 and CCSD(T) correlate the outer 27 of the 65 electrons, and are given only at distances where a gap still lies between those and the rest. In MP2 tests of four heavy pairs that freeze shallow shells, that raised the repulsion by up to 4% at 20 to 110 eV, and by up to 16% at a few eV.", "formulas": "ZBL, Kr–C and Molière aren't calculations of this pair. They're the general screened Coulomb formulas that simulators of sputtering and implantation use, with the last two on Firsov's screening length, as in SDTrimSP's manual (Mutzke et al., report IPP 2019-02).", "numerical_checks": "A sample of 89 pairs was searched again, about twice as widely. Atoms with open d shells are the hardest to search, and there is one such atom in 39 of those pairs, and two in 14. Of the sample's 1845 distances, the second search was over 0.05 eV lower at 5 (at worst by 0.08 eV, for Mg–La at 2.2 Å, or 4% of its energy of 2.11 eV), and the first at 4 (at worst by 0.12 eV, for Br–Zr at 2 Å, or 7.1% of its energy of -1.67 eV). At 24 test geometries of 12 pairs, a much finer grid, exact integrals on the same density, and dropping fewer nearly dependent functions each moved r²SCAN's repulsion by at most 0.004 eV, and at most 0.7%.", "lab_check": "This sort of pair hasn't been checked against measurements, which we have only for pairs of noble gases. Pairs of noble gases missed our check against 26 curves of 14 pairs, which were fitted to the scattering of fast beams between 1954 and 1974, and mostly come from one review (Leonas, Sov. Phys. Usp. 15, 266 (1973)). At the middles of those curves, from 0.4 to 78 eV, r²SCAN's closest approach is off by a mean 5.4% (the mark was 5%, the signed mean is +3.7% and the worst 13%), CCSD(T)'s by 5.4% and the ZBL formula's by 9.7%. In its changes between pairs, of a mean 0.61 Å, r²SCAN is off by 21% (the mark was a third), with the right sign in 219 of the 222 over 0.1 Å.", "doubts": ["Some of these results are doubtful; see the notes after them."], "free_atoms_in_r²SCAN": {"Sc": {"spin": 1, "highest_filled_level_eV": -3.69}, "Ru": {"spin": 4, "highest_filled_level_eV": -4.29}}, "energies_eV": [{"distance_Å": 0.25, "r²SCAN": 9598.6, "LDA": 9575.7, "PBE0": 9593.9, "ωB97M-V": 9599.1, "Hartree–Fock": 9610.7, "ZBL": 9694.0, "Kr–C": 9533.4, "Molière": 9535.3}, {"distance_Å": 0.3, "r²SCAN": 6399.4, "LDA": 6378.6, "PBE0": 6396.1, "ωB97M-V": 6400.4, "Hartree–Fock": 6415.4, "MP2": 6408.5, "CCSD(T)": 6410.0, "ZBL": 6288.5, "Kr–C": 6226.5, "Molière": 6447.5}, {"distance_Å": 0.35, "r²SCAN": 4310.0, "LDA": 4294.5, "PBE0": 4307.7, "ωB97M-V": 4310.9, "Hartree–Fock": 4320.6, "MP2": 4315.2, "CCSD(T)": 4316.4, "ZBL": 4257.8, "Kr–C": 4234.8, "Molière": 4562.6}, {"distance_Å": 0.4, "r²SCAN": 2996.3, "LDA": 2983.4, "PBE0": 2994.8, "ωB97M-V": 2997.1, "Hartree–Fock": 3005.8, "MP2": 2999.1, "CCSD(T)": 3000.9, "ZBL": 2980.9, "Kr–C": 2970.6, "Molière": 3333.9}, {"distance_Å": 0.45, "r²SCAN": 2155.2, "LDA": 2144.0, "PBE0": 2154.2, "ωB97M-V": 2155.9, "Hartree–Fock": 2164.2, "MP2": 2157.0, "CCSD(T)": 2159.0, "ZBL": 2143.9, "Kr–C": 2136.2, "Molière": 2493.0}, {"distance_Å": 0.5, "r²SCAN": 1586.9, "LDA": 1576.8, "PBE0": 1586.1, "ωB97M-V": 1587.8, "Hartree–Fock": 1595.1, "MP2": 1588.6, "CCSD(T)": 1590.5, "ZBL": 1576.2, "Kr–C": 1568.0, "Molière": 1896.4}, {"distance_Å": 0.6, "r²SCAN": 907.3, "LDA": 899.5, "PBE0": 906.8, "ωB97M-V": 908.2, "Hartree–Fock": 914.6, "MP2": 908.7, "CCSD(T)": 910.4, "ZBL": 897.3, "Kr–C": 887.9, "Molière": 1137.6}, {"distance_Å": 0.7, "r²SCAN": 524.9, "LDA": 518.4, "PBE0": 524.6, "ωB97M-V": 525.7, "Hartree–Fock": 532.4, "MP2": 525.4, "CCSD(T)": 527.2, "ZBL": 538.2, "Kr–C": 529.5, "Molière": 705.4}, {"distance_Å": 0.8, "r²SCAN": 298.0, "LDA": 292.8, "PBE0": 298.0, "ωB97M-V": 298.8, "Hartree–Fock": 305.2, "MP2": 297.5, "CCSD(T)": 299.9, "ZBL": 335.6, "Kr–C": 328.3, "Molière": 447.3}, {"distance_Å": 0.9, "r²SCAN": 172.0, "LDA": 167.7, "PBE0": 172.1, "ωB97M-V": 172.9, "Hartree–Fock": 178.9, "MP2": 171.0, "CCSD(T)": 173.5, "ZBL": 215.6, "Kr–C": 209.6, "Molière": 288.3}, {"distance_Å": 1.0, "r²SCAN": 100.8, "LDA": 97.11, "PBE0": 101.0, "ωB97M-V": 101.7, "Hartree–Fock": 107.7, "MP2": 99.7, "CCSD(T)": 102.2, "ZBL": 142.0, "Kr–C": 136.9, "Molière": 188.2}, {"distance_Å": 1.1, "r²SCAN": 58.82, "LDA": 55.49, "PBE0": 59.15, "ωB97M-V": 59.82, "Hartree–Fock": 65.93, "MP2": 57.55, "CCSD(T)": 60.24, "ZBL": 95.45, "Kr–C": 90.95, "Molière": 124.2}, {"distance_Å": 1.2, "r²SCAN": 33.14, "LDA": 29.99, "PBE0": 33.52, "ωB97M-V": 34.15, "Hartree–Fock": 40.38, "MP2": 31.59, "CCSD(T)": 34.43, "ZBL": 65.37, "Kr–C": 61.24, "Molière": 82.57}, {"distance_Å": 1.3, "r²SCAN": 17.17, "LDA": 14.12, "PBE0": 17.6, "ωB97M-V": 18.19, "Hartree–Fock": 24.51, "MP2": 15.31, "CCSD(T)": 18.32, "ZBL": 45.52, "Kr–C": 41.67, "Molière": 55.3}, {"distance_Å": 1.4, "r²SCAN": 7.359, "LDA": 4.411, "PBE0": 7.872, "ωB97M-V": 8.429, "Hartree–Fock": 14.83, "MP2": 5.222, "CCSD(T)": 8.397, "ZBL": 32.19, "Kr–C": 28.59, "Molière": 37.25}, {"distance_Å": 1.5, "r²SCAN": 1.565, "LDA": -1.289, "PBE0": 2.164, "ωB97M-V": 2.72, "Hartree–Fock": 9.097, "MP2": -0.179, "CCSD(T)": 2.566, "ZBL": 23.08, "Kr–C": 19.75, "Molière": 25.23}, {"distance_Å": 1.6, "r²SCAN": -1.64, "LDA": -4.408, "PBE0": -0.963, "ωB97M-V": -0.399, "Hartree–Fock": 5.861, "MP2": -3.429, "CCSD(T)": -0.737, "ZBL": 16.77, "Kr–C": 13.72, "Molière": 17.16}, {"distance_Å": 1.8, "r²SCAN": -3.802, "LDA": -6.441, "PBE0": -3.022, "ωB97M-V": -2.547, "Hartree–Fock": 2.805, "MP2": -4.908, "CCSD(T)": -2.962, "ZBL": 9.156, "Kr–C": 6.709, "Molière": 8.029}], "closest_approach": {"about": "The turning point of a head-on collision with that energy in the centre-of-mass frame, by interpolating each method's energies.", "values": [{"energy_eV": 1, "distance_Å": {"r²SCAN": 1.514, "LDA": 1.453, "PBE0": 1.53, "ωB97M-V": 1.546, "MP2": 1.473, "CCSD(T)": 1.539, "ZBL": 2.648, "Kr–C": 2.35, "Molière": 2.364}, "formulas'_errors_in_%_of_r²SCAN's_distance": {"ZBL": 75.0, "Kr–C": 55.2, "Molière": 56.2}, "of_the_methods_but_Hartree–Fock": {"spread_in_%_of_r²SCAN's_distance": 6.1, "against_ZBL": "all stop the atoms closer together"}}, {"energy_eV": 3, "distance_Å": {"r²SCAN": 1.469, "LDA": 1.42, "PBE0": 1.481, "ωB97M-V": 1.493, "Hartree–Fock": 1.78, "MP2": 1.435, "CCSD(T)": 1.49, "ZBL": 2.206, "Kr–C": 2.03, "Molière": 2.064}, "formulas'_errors_in_%_of_r²SCAN's_distance": {"ZBL": 50.2, "Kr–C": 38.2, "Molière": 40.5}, "of_the_methods_but_Hartree–Fock": {"spread_in_%_of_r²SCAN's_distance": 5.0, "against_ZBL": "all stop the atoms closer together"}}, {"energy_eV": 10, "distance_Å": {"r²SCAN": 1.368, "LDA": 1.336, "PBE0": 1.373, "ωB97M-V": 1.38, "Hartree–Fock": 1.48, "MP2": 1.346, "CCSD(T)": 1.38, "ZBL": 1.77, "Kr–C": 1.688, "Molière": 1.742}, "formulas'_errors_in_%_of_r²SCAN's_distance": {"ZBL": 29.4, "Kr–C": 23.4, "Molière": 27.4}, "of_the_methods_but_Hartree–Fock": {"spread_in_%_of_r²SCAN's_distance": 3.2, "against_ZBL": "all stop the atoms closer together"}}, {"energy_eV": 30, "distance_Å": {"r²SCAN": 1.216, "LDA": 1.2, "PBE0": 1.218, "ωB97M-V": 1.222, "Hartree–Fock": 1.26, "MP2": 1.208, "CCSD(T)": 1.223, "ZBL": 1.421, "Kr–C": 1.387, "Molière": 1.455}, "formulas'_errors_in_%_of_r²SCAN's_distance": {"ZBL": 16.8, "Kr–C": 14.0, "Molière": 19.7}, "of_the_methods_but_Hartree–Fock": {"spread_in_%_of_r²SCAN's_distance": 1.9, "against_ZBL": "all stop the atoms closer together"}}, {"energy_eV": 100, "distance_Å": {"r²SCAN": 1.001, "LDA": 0.995, "PBE0": 1.002, "ωB97M-V": 1.003, "Hartree–Fock": 1.015, "MP2": 0.999, "CCSD(T)": 1.004, "ZBL": 1.088, "Kr–C": 1.076, "Molière": 1.153}, "formulas'_errors_in_%_of_r²SCAN's_distance": {"ZBL": 8.6, "Kr–C": 7.5, "Molière": 15.1}, "of_the_methods_but_Hartree–Fock": {"spread_in_%_of_r²SCAN's_distance": 1.0, "against_ZBL": "all stop the atoms closer together"}}, {"energy_eV": 300, "distance_Å": {"r²SCAN": 0.799, "LDA": 0.796, "PBE0": 0.799, "ωB97M-V": 0.799, "Hartree–Fock": 0.803, "MP2": 0.798, "CCSD(T)": 0.8, "ZBL": 0.825, "Kr–C": 0.82, "Molière": 0.891}, "formulas'_errors_in_%_of_r²SCAN's_distance": {"ZBL": 3.2, "Kr–C": 2.6, "Molière": 11.5}, "of_the_methods_but_Hartree–Fock": {"spread_in_%_of_r²SCAN's_distance": 0.5, "against_ZBL": "all stop the atoms closer together"}}, {"energy_eV": 1000, "distance_Å": {"r²SCAN": 0.582, "LDA": 0.581, "PBE0": 0.582, "ωB97M-V": 0.582, "Hartree–Fock": 0.584, "MP2": 0.583, "CCSD(T)": 0.583, "ZBL": 0.58, "Kr–C": 0.578, "Molière": 0.626}, "formulas'_errors_in_%_of_r²SCAN's_distance": {"ZBL": -0.4, "Kr–C": -0.7, "Molière": 7.6}, "of_the_methods_but_Hartree–Fock": {"spread_in_%_of_r²SCAN's_distance": 0.4, "against_ZBL": "all stop the atoms farther apart"}}, {"energy_eV": 3000, "distance_Å": {"r²SCAN": 0.3998, "LDA": 0.3992, "PBE0": 0.3997, "ωB97M-V": 0.3999, "Hartree–Fock": 0.4003, "MP2": 0.4, "CCSD(T)": 0.4, "ZBL": 0.3991, "Kr–C": 0.3986, "Molière": 0.4178}, "formulas'_errors_in_%_of_r²SCAN's_distance": {"ZBL": -0.2, "Kr–C": -0.3, "Molière": 4.5}, "of_the_methods_but_Hartree–Fock": {"spread_in_%_of_r²SCAN's_distance": 0.2, "against_ZBL": "all stop the atoms farther apart"}}]}, "momentum_transfer_cross_section": {"about": "The classical scattering integral of 1 − cos θ over the impact area, at that energy in the centre-of-mass frame, by our own quadrature. A calculated curve counts only where it's positive, so the pair's attraction is left out. The nuclear stopping is the energy that the moving atom loses to one at rest, integrated over the impact area, and so is that area times half its loss in a head-on collision. It's for the elements' mean masses, and leaves out electronic stopping.", "values": [{"energy_eV": 100, "area_Å²": {"r²SCAN": 3.61, "LDA": 3.56, "PBE0": 3.62, "ωB97M-V": 3.63, "MP2": 3.6, "CCSD(T)": 3.64, "ZBL": 4.38, "Kr–C": 4.27, "Molière": 4.82}, "formulas'_errors_in_%_of_r²SCAN's_area": {"ZBL": 21.1, "Kr–C": 18.1, "Molière": 33.5}, "nuclear_stopping": {"Sc on Ru": {"energy_in_the_laboratory_eV": 144, "eV_Å²": {"r²SCAN": 223.0, "ZBL": 269.0}}, "Ru on Sc": {"energy_in_the_laboratory_eV": 325, "eV_Å²": {"r²SCAN": 500.0, "ZBL": 606.0}}}}, {"energy_eV": 300, "area_Å²": {"r²SCAN": 2.36, "LDA": 2.34, "PBE0": 2.36, "ωB97M-V": 2.36, "MP2": 2.36, "CCSD(T)": 2.37, "ZBL": 2.59, "Kr–C": 2.56, "Molière": 2.99}, "formulas'_errors_in_%_of_r²SCAN's_area": {"ZBL": 9.7, "Kr–C": 8.3, "Molière": 26.7}, "nuclear_stopping": {"Sc on Ru": {"energy_in_the_laboratory_eV": 433, "eV_Å²": {"r²SCAN": 436.0, "ZBL": 478.0}}, "Ru on Sc": {"energy_in_the_laboratory_eV": 974, "eV_Å²": {"r²SCAN": 980.0, "ZBL": 1070.0}}}}, {"energy_eV": 1000, "area_Å²": {"r²SCAN": 1.33, "LDA": 1.32, "PBE0": 1.33, "ωB97M-V": 1.33, "MP2": 1.33, "CCSD(T)": 1.33, "ZBL": 1.33, "Kr–C": 1.32, "Molière": 1.57}, "formulas'_errors_in_%_of_r²SCAN's_area": {"ZBL": 0.2, "Kr–C": -0.5, "Molière": 18.0}, "nuclear_stopping": {"Sc on Ru": {"energy_in_the_laboratory_eV": 1445, "eV_Å²": {"r²SCAN": 820.0, "ZBL": 822.0}}, "Ru on Sc": {"energy_in_the_laboratory_eV": 3248, "eV_Å²": {"r²SCAN": 1840.0, "ZBL": 1850.0}}}}, {"energy_eV": 3000, "area_Å²": {"r²SCAN": 0.67, "LDA": 0.668, "PBE0": 0.67, "ωB97M-V": 0.67, "MP2": 0.671, "CCSD(T)": 0.671, "ZBL": 0.662, "Kr–C": 0.66, "Molière": 0.754}, "formulas'_errors_in_%_of_r²SCAN's_area": {"ZBL": -1.1, "Kr–C": -1.4, "Molière": 12.6}, "nuclear_stopping": {"Sc on Ru": {"energy_in_the_laboratory_eV": 4334, "eV_Å²": {"r²SCAN": 1240.0, "ZBL": 1220.0}}, "Ru on Sc": {"energy_in_the_laboratory_eV": 9745, "eV_Å²": {"r²SCAN": 2780.0, "ZBL": 2750.0}}}}]}, "electronic_states": {"about": "In r²SCAN. The screening is the energy as a share of the bare nuclei's repulsion. The spin is the excess of electrons with one spin over those with the other, or 2S. Where S² is well over S(S + 1), the determinant mixes several spin states, and its spin needn't be the true ground state's. Other methods' spins are given where their lowest configuration's differs. A dipole is positive if the second atom's end is. The next configuration's energy is over the lowest's, and is given only where one that was run lies within 1 eV. It has to differ in its numbers of σ, π, δ or φ electrons, or of doubly filled orbitals.", "values": [{"distance_Å": 0.25, "screening": 0.18, "electrons": "26 σ, 27 π, 12 δ", "spin": 1, "S²": 0.77, "highest_filled_level_eV": -6.38, "dipole_D": 1.95, "starts_tried": 7}, {"distance_Å": 0.3, "screening": 0.144, "electrons": "26 σ, 27 π, 12 δ", "spin": 1, "S²": 0.77, "highest_filled_level_eV": -6.65, "dipole_D": 1.2, "next_configuration_eV": 0.41, "starts_tried": 9}, {"distance_Å": 0.35, "screening": 0.113, "electrons": "27 σ, 27 π, 11 δ", "spin": 3, "S²": 3.76, "highest_filled_level_eV": -5.51, "dipole_D": -0.92, "next_configuration_eV": 0.86, "starts_tried": 24}, {"distance_Å": 0.4, "screening": 0.0901, "electrons": "27 σ, 28 π, 10 δ", "spin": 3, "S²": 3.76, "highest_filled_level_eV": -5.77, "dipole_D": -1.78, "starts_tried": 21}, {"distance_Å": 0.45, "screening": 0.0729, "electrons": "28 σ, 28 π, 9 δ", "spin": 1, "S²": 0.75, "highest_filled_level_eV": -3.94, "dipole_D": -4.1, "next_configuration_eV": 0.93, "starts_tried": 15}, {"distance_Å": 0.5, "screening": 0.0596, "electrons": "28 σ, 28 π, 9 δ", "spin": 1, "S²": 0.75, "highest_filled_level_eV": -1.61, "dipole_D": -4.82, "next_configuration_eV": 0.69, "starts_tried": 20}, {"distance_Å": 0.6, "screening": 0.0409, "electrons": "28 σ, 29 π, 8 δ", "spin": 1, "S²": 0.76, "highest_filled_level_eV": -2.19, "dipole_D": -2.57, "next_configuration_eV": 0.59, "starts_tried": 8}, {"distance_Å": 0.7, "screening": 0.0276, "electrons": "29 σ, 28 π, 8 δ", "spin": 1, "S²": 0.75, "highest_filled_level_eV": -3.05, "dipole_D": -1.56, "starts_tried": 7}, {"distance_Å": 0.8, "screening": 0.0179, "electrons": "29 σ, 28 π, 8 δ", "spin": 1, "S²": 0.75, "highest_filled_level_eV": -3.29, "dipole_D": -0.83, "starts_tried": 6}, {"distance_Å": 0.9, "screening": 0.0116, "electrons": "29 σ, 28 π, 8 δ", "spin": 1, "S²": 0.75, "highest_filled_level_eV": -3.21, "dipole_D": -1.13, "starts_tried": 6}, {"distance_Å": 1.0, "screening": 0.00757, "electrons": "29 σ, 28 π, 8 δ", "spin": 1, "S²": 0.75, "highest_filled_level_eV": -3.14, "dipole_D": -2.04, "starts_tried": 6}, {"distance_Å": 1.1, "screening": 0.00486, "electrons": "29 σ, 28 π, 8 δ", "spin": 1, "S²": 0.75, "highest_filled_level_eV": -3.04, "dipole_D": -2.99, "starts_tried": 6}, {"distance_Å": 1.2, "screening": 0.00299, "electrons": "29 σ, 28 π, 8 δ", "spin": 1, "S²": 0.75, "highest_filled_level_eV": -2.96, "dipole_D": -3.7, "starts_tried": 6}, {"distance_Å": 1.3, "screening": 0.00168, "electrons": "29 σ, 28 π, 8 δ", "spin": 1, "S²": 0.75, "highest_filled_level_eV": -2.96, "dipole_D": -3.98, "starts_tried": 6}, {"distance_Å": 1.4, "screening": 0.000774, "electrons": "29 σ, 28 π, 8 δ", "spin": 1, "S²": 0.75, "highest_filled_level_eV": -3.07, "dipole_D": -3.71, "starts_tried": 11}, {"distance_Å": 1.5, "screening": 0.000176, "electrons": "29 σ, 28 π, 8 δ", "spin": 1, "S²": 0.75, "highest_filled_level_eV": -3.24, "dipole_D": -3.2, "starts_tried": 13}, {"distance_Å": 1.6, "screening": -0.000197, "electrons": "29 σ, 28 π, 8 δ", "spin": 1, "S²": 0.75, "highest_filled_level_eV": -3.43, "dipole_D": -2.71, "starts_tried": 14}, {"distance_Å": 1.8, "screening": -0.000514, "electrons": "29 σ, 28 π, 8 δ", "spin": 1, "S²": 0.76, "highest_filled_level_eV": -3.57, "dipole_D": -2.11, "next_configuration_eV": 0.21, "starts_tried": 17}]}, "convergence_with_the_basis": [{"distance_Å": 0.4, "r²SCAN_eV": {"double_zeta": 3025.4, "triple_zeta": 2996.3, "quadruple_zeta": 2993.2}, "triple_over_quadruple_in_%": 0.1}, {"distance_Å": 0.8, "r²SCAN_eV": {"double_zeta": 304.5, "triple_zeta": 298.0, "quadruple_zeta": 297.2}, "triple_over_quadruple_in_%": 0.3}, {"distance_Å": 1.2, "r²SCAN_eV": {"double_zeta": 35.26, "triple_zeta": 33.14, "quadruple_zeta": 32.92}, "triple_over_quadruple_in_%": 0.7}, {"distance_Å": 1.5, "r²SCAN_eV": {"double_zeta": 2.153, "triple_zeta": 1.565, "quadruple_zeta": 1.528}, "triple_over_quadruple_in_%": 2.4}], "against_VASP": {"about": "How close VASP's PAW files can come. These are other runs than those above: r²SCAN without spin and with Fermi smearing of 0.3 eV, for the pair and its atoms, so that both codes treat spin and occupations alike. The values are free energies. VASP had its PBE-made files, a cubic box of 11 Å and the stated cutoff. Its error is against PySCF with all electrons, and includes those of its frozen cores, its overlapping spheres, its cutoff and its box, and that of PySCF's basis. The box's reached 3.5% in tests with Cs, at 3 eV. VASP's error is given as a percentage only where the all-electron repulsion is over 3 eV. A null is a run that didn't converge or finish, as VASP's may not where its spheres overlap far.", "values": [{"distance_Å": 0.9, "all_electrons_eV": 170.6, "VASP_eV": {"Sc and Ru at 400 eV": 17.58, "Sc_sv and Ru_pv at 400 eV": 242.3, "Sc_sv_GW and Ru_sv_GW at 900 eV": 200.8}, "error_in_%": {"Sc and Ru at 400 eV": -89.7, "Sc_sv and Ru_pv at 400 eV": 42.1, "Sc_sv_GW and Ru_sv_GW at 900 eV": 17.7}}, {"distance_Å": 1.0, "all_electrons_eV": 99.38, "VASP_eV": {"Sc and Ru at 400 eV": 7.915, "Sc_sv and Ru_pv at 400 eV": 144.9, "Sc_sv_GW and Ru_sv_GW at 900 eV": 114.4}, "error_in_%": {"Sc and Ru at 400 eV": -92.0, "Sc_sv and Ru_pv at 400 eV": 45.8, "Sc_sv_GW and Ru_sv_GW at 900 eV": 15.2}}, {"distance_Å": 1.1, "all_electrons_eV": 57.45, "VASP_eV": {"Sc and Ru at 400 eV": 1.672, "Sc_sv and Ru_pv at 400 eV": 83.72, "Sc_sv_GW and Ru_sv_GW at 900 eV": 63.79}, "error_in_%": {"Sc and Ru at 400 eV": -97.1, "Sc_sv and Ru_pv at 400 eV": 45.7, "Sc_sv_GW and Ru_sv_GW at 900 eV": 11.0}}, {"distance_Å": 1.2, "all_electrons_eV": 31.76, "VASP_eV": {"Sc and Ru at 400 eV": -1.984, "Sc_sv and Ru_pv at 400 eV": 46.58, "Sc_sv_GW and Ru_sv_GW at 900 eV": 34.3}, "error_in_%": {"Sc and Ru at 400 eV": -106.2, "Sc_sv and Ru_pv at 400 eV": 46.6, "Sc_sv_GW and Ru_sv_GW at 900 eV": 8.0}}, {"distance_Å": 1.3, "all_electrons_eV": 15.77, "VASP_eV": {"Sc and Ru at 400 eV": -4.137, "Sc_sv and Ru_pv at 400 eV": 24.22, "Sc_sv_GW and Ru_sv_GW at 900 eV": 16.72}, "error_in_%": {"Sc and Ru at 400 eV": -126.2, "Sc_sv and Ru_pv at 400 eV": 53.6, "Sc_sv_GW and Ru_sv_GW at 900 eV": 6.0}}, {"distance_Å": 1.4, "all_electrons_eV": 5.943, "VASP_eV": {"Sc and Ru at 400 eV": -5.469, "Sc_sv and Ru_pv at 400 eV": 10.86, "Sc_sv_GW and Ru_sv_GW at 900 eV": 6.207}, "error_in_%": {"Sc and Ru at 400 eV": -192.0, "Sc_sv and Ru_pv at 400 eV": 82.7, "Sc_sv_GW and Ru_sv_GW at 900 eV": 4.4}}, {"distance_Å": 1.5, "all_electrons_eV": 0.129, "VASP_eV": {"Sc and Ru at 400 eV": -6.326, "Sc_sv and Ru_pv at 400 eV": 3.05, "Sc_sv_GW and Ru_sv_GW at 900 eV": 0.144}}, {"distance_Å": 1.6, "all_electrons_eV": -3.103, "VASP_eV": {"Sc and Ru at 400 eV": -6.754, "Sc_sv and Ru_pv at 400 eV": -1.334, "Sc_sv_GW and Ru_sv_GW at 900 eV": -3.139}}, {"distance_Å": 1.8, "all_electrons_eV": -5.47, "VASP_eV": {"Sc and Ru at 400 eV": -6.724, "Sc_sv and Ru_pv at 400 eV": -4.833, "Sc_sv_GW and Ru_sv_GW at 900 eV": -5.49}}, {"distance_Å": 2.0, "all_electrons_eV": -5.689, "VASP_eV": {"Sc and Ru at 400 eV": -6.225, "Sc_sv and Ru_pv at 400 eV": -5.491, "Sc_sv_GW and Ru_sv_GW at 900 eV": -5.697}}, {"distance_Å": 2.2, "all_electrons_eV": -5.192, "VASP_eV": {"Sc and Ru at 400 eV": -5.457, "Sc_sv and Ru_pv at 400 eV": -5.129, "Sc_sv_GW and Ru_sv_GW at 900 eV": -5.192}}]}, "notes_on_the_results": {"doubts": ["At 1.5, 1.6, 1.8 Å a coupled-cluster amplitude is over 0.25, so one determinant describes the pair poorly, and MP2 and CCSD(T) are less sure there.", "At 1.3, 1.4, 1.5, 1.6, 1.8 Å MP2 is over 1.5 eV and over 10% from CCSD(T), so its second order isn't enough there."]}, "run_times": ["a free atom's levels in PySCF, in r²SCAN and then Hartree–Fock, to choose its frozen core, 2 runs (1 atoms): 15 to 31 s each on 16 vCPUs (AMD EPYC).", "all-electron runs of a free atom in PySCF: a search of its configurations in r²SCAN, and then LDA, PBE0, ωB97M-V, Hartree–Fock, MP2 and CCSD(T), 2 runs (1 atoms): 42 to 129 s each on 16 vCPUs (AMD EPYC).", "all-electron runs of the pair at each distance in PySCF: a search of its configurations in r²SCAN, and then LDA, PBE0, ωB97M-V, Hartree–Fock, MP2 and CCSD(T) (2 atoms): 3,298 s on 32 vCPUs (AMD EPYC).", "a search of the pair's configurations, in all-electron Hartree–Fock in PySCF (2 atoms): 1,632 s on 16 vCPUs (AMD EPYC).", "all-electron runs of a free atom in PySCF, from each high-spin filling of its s and d orbitals: r²SCAN, LDA, PBE0, ωB97M-V, Hartree–Fock, MP2 and CCSD(T), 2 runs (1 atoms): 57 to 512 s each on 16 vCPUs (AMD EPYC).", "all-electron r²SCAN single points without spin in PySCF, of the pair and its atoms (2 atoms): 206 s on 16 vCPUs (Intel Xeon)."]}